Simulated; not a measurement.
{"formula": "Ti4V(PO4)6", "space_group": "R-3", "property": "band gap and magnetic moments under pressure", "method": {"name": "r²SCAN+U (U = 1.4 eV on Ti and 1 eV on V), from cells of slightly less and more volume with the shape and atoms relaxed, at 0 K", "program": "dft", "known_error": "In our tests of r²SCAN on nine mostly stiff crystals without moments, the gap's dE/d ln V was on average 1.0 eV from the measured one and its dE/dP 7 meV per GPa, though a soft crystal's error per GPa can be many times that, and those tests say nothing of a magnet's slopes."}, "notes": ["The remaining notes are on the crystal's structure and ground state.", "In our tests on oxides, the gap in r²SCAN with a U missed measured ones by 0.5 eV on average, and was about as often too wide as too narrow.", "r²SCAN+U can choose the wrong magnetic order, or give one to a crystal that really has none."], "caution": "Some of these results are doubtful; see the notes after them.", "structure": {"cell": {"a": 8.583, "c": 20.738}, "sites": [["Ti", "6c", 0, 0, 0.1458], ["Ti", "6c", 0, 0, 0.3676], ["V", "3a", 0, 0, 0], ["P", "18f", 0.0067, 0.2911, 0.7465], ["O", "18f", 0.0102, 0.1917, 0.8079], ["O", "18f", 0.0123, 0.1922, 0.6871], ["O", "18f", 0.024, 0.197, 0.418], ["O", "18f", 0.0263, 0.8418, 0.9225]], "relaxed_in": "r²SCAN+U (U = 1.4 eV on Ti and 1 eV on V)", "starting_structure": "a guess, made by putting other elements into another crystal's structure, and relaxing or resizing it with learned potentials"}, "values": {"gap_slope_with_pressure_meV_per_GPa": null, "gap_slope_with_log_volume_eV": null, "least_direct_gap_slope_with_log_volume_eV": null, "log_moment_slope_with_log_volume": -0.01, "hydrostatic_bulk_modulus_GPa": 112}, "ground_state": {"method": "r²SCAN+U", "program": "dft", "energy_above_hull_meV_per_atom": 0, "band_gap_eV": 1.31, "magnetic_order": "ferromagnetic", "kind_of_order_is_decided_in_this_method": false}, "notes_on_the_results": {"notes": ["With 2% less and more volume (steps of 0.02 in ln V), and the shape and atoms relaxed, in the same magnetic order, the pressure changes by +2.32 and −2.17 GPa, which is a bulk modulus of 112 GPa. Each 1% of volume changes a by 0.20% and c by 0.59%.", "The r²SCAN+U gap changes by −86 meV when squeezed and by +98 meV when stretched. Those make no single slope. The squeezed side alone gives a dE/d ln V of 4.30 eV and the stretched side 4.88, and neither counts as a result.", "The least direct gap changes by −84 meV when squeezed and by +96 meV when stretched. Those make no single slope. The squeezed side alone gives a dE/d ln V of 4.21 eV and the stretched side 4.79, and neither counts as a result.", "The integral of the spin density's size, which is 0.09 μB per atom, changes by +0.02% when squeezed and by 0.00% when stretched, so d ln m/d ln V is −0.01. The net moment doesn't change.", "The remaining notes are on the crystal's structure and ground state.", "The magnetic order is undecided, since the lowest states are too close to rank with confidence. The spins lie 8.5 Å or more apart and hardly couple, so they would be paramagnetic at all but the lowest temperatures."]}, "run_times": {"this_property": ["r²SCAN+U relaxation in a fixed cell, 5 runs (35 atoms, 98 k-points, spin-polarised): from 30 s (1 step) to 74 s (6 steps) on 16 vCPUs (AMD EPYC), summing to 4.5 min.", "r²SCAN+U single point with band energies, 3 runs (35 atoms, 98 k-points, bands at 32 k-points, spin-polarised): 26 to 36 s each on 16 vCPUs (AMD EPYC), summing to 97 s.", "Together these used 98 vCPU-minutes."]}}